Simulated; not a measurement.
{"formula": "MgPtF6", "space_group": "R-3", "property": "Bader charges", "method": {"name": "r²SCAN, with Bader's analysis of the density", "program": "our DFT code", "known_error": "In our tests on over 100 crystals, our DFT code's and VASP's mean charges of an element differed by 0.01 e in the median, and by about 0.3 e at most, in perchlorates, where our DFT code's match a calculation with all the electrons."}, "notes": ["A Bader charge is not an oxidation state: in a salt it's usually smaller, and in an alloy it also counts how the atoms share the space.", "Our own script averages the atoms' charges, and gives any maximum of the density on a bond between two like atoms of a non-metal or metalloid to those atoms.", "The values leave out spin–orbit coupling.", "The remaining notes are on the crystal's structure and ground state.", "In our tests on compounds of Rh, Ir, Pd, Pt or Au with oxygen or a halogen, the gap in r²SCAN was typically 30 to 50% narrower than HSE06's, which may itself be too wide.", "With spin–orbit coupling a gap in r²SCAN is usually too narrow, so it needn't be nearer the real one than the gap without."], "values": {"mean_charges_e": {"Mg": 1.81, "Pt": 2.1, "F": -0.65}, "mean_basin_volumes_Å3": {"Mg": 4.5, "Pt": 12.0, "F": 13.6}}, "structure": {"cell": {"a": 4.985, "c": 13.666}, "sites": [["Mg", "3a", 0, 0, 0], ["Pt", "3b", 0, 0, 0.5], ["F", "18f", 0.0056, 0.3627, 0.2494]], "relaxed_in": "r²SCAN", "starting_structure": "a calculated one, made by putting other elements into a structure from the Materials Project or the Crystallography Open Database and relaxing it with the learned potential PET-OMat"}, "ground_state": {"method": "r²SCAN", "program": "our DFT code", "energy_above_hull_meV_per_atom": 0, "magnetic_order": "none"}, "run_times": {"this_property": ["Our DFT code, r²SCAN single point with Bader charges (8 atoms, 432 k-points): 8 s on 4 vCPUs (AMD EPYC)."]}}